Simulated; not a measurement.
{"formula": "EuAsO2Br", "space_group": "P2_1/m", "property": "band gap", "method": {"name": "HSE06, without phonons or spin–orbit coupling", "program": "our DFT code", "known_error": "In our tests on three rock-salt chalcogenides of divalent europium, HSE06's gap was 1 to 1.5 eV narrower than the measured one, and we have no test on its other compounds."}, "notes": ["The least direct gap is taken within one spin.", "With divalent europium this gap depends on the code: VASP's is usually about 0.3 eV narrower than our DFT code's.", "HSE06's band edges were sought on its k-mesh, at points where the ground state's bands lie at or near their edges, and where its own levels pointed to a narrower gap. So a place that symmetry doesn't fix is usually taken from those bands, and is only rough.", "HSE06 with spin–orbit coupling isn't set up here for magnets.", "Coordinates of k are in the reciprocal axes of the conventional cell.", "The remaining notes are on the crystal's structure and ground state.", "r²SCAN can make the volume of a compound of divalent Eu 5% too small.", "r²SCAN puts europium's filled 4f states too high, so the real gap may be much wider than r²SCAN's.", "r²SCAN can choose the wrong magnetic order, or give one to a crystal that really has none."], "caution": "The crystal's structure or ground state is in some doubt; see the notes after the results.", "values": {"band_gap_eV": 2.42, "gap_type": "indirect, but nearly direct", "valence_top_at": "near k = (0, 0.24, 0.5)", "conduction_bottom_at": "near k = (0.39, 0.36, −0.59)", "least_direct_gap_eV": 2.45, "least_direct_gap_at": "near k = (0.39, 0.36, −0.59)", "band_gap_with_spin_orbit_eV": null}, "structure": {"cell": {"a": 7.112, "b": 4.164, "c": 7.175, "beta": 103.66}, "sites": [["Eu", "2e", 0.1945, 0.25, 0.4242], ["As", "2e", 0.1254, 0.25, 0.9141], ["O", "2e", 0.9511, 0.25, 0.0668], ["O", "2e", 0.9873, 0.25, 0.6755], ["Br", "2e", 0.5727, 0.25, 0.2934]], "relaxed_in": "r²SCAN", "starting_structure": "a calculated one from the Open Quantum Materials Database"}, "ground_state": {"method": "r²SCAN", "program": "our DFT code", "energy_above_hull_meV_per_atom": 78, "band_gap_eV": 0.55, "magnetic_order": "ferromagnetic", "kind_of_order_is_decided_in_this_method": false}, "notes_on_the_results": {"notes": ["Both edges belong to the majority spin.", "The remaining notes are on the crystal's structure and ground state.", "The magnetic order is undecided, since the lowest states are too close to rank with confidence."]}, "run_times": {"this_property": ["Our DFT code, HSE06 single point with band energies (10 atoms, 45 k-points, bands at 10 k-points, spin-polarised): 73 s on 16 vCPUs (Intel Xeon)."]}}